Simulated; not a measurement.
{"formula": "Rb2Pd3US6", "space_group": "Fmmm", "property": "electric field gradients and quadrupole couplings", "method": {"name": "r²SCAN", "program": "dft", "known_error": "In our tests on 74 crystals, none a known magnet or with a U, 83 quadrupole couplings lay typically 10% from the measured ones, but small ones can be far off, and in four salts with nearly degenerate d orbitals Fe's Mössbauer splittings were mostly 1.6 to 3 times too large."}, "notes": ["The gradients are for atoms at rest. Vzz is the tensor's principal value of largest size. A coupling is the size of eQVzz/h, for the isotope's tabulated quadrupole moment Q (Stone, IAEA, INDC(NDS)-0833, 2021). A site's number counts its element's sites in the structure's order.", "Spin–orbit coupling is left out, which can move the gradients at and beside U. In our tests it moved some heavy elements' by next to nothing, and Bi's in Bi₂Se₃ by over half.", "The gradients are those of the magnetic state, whose order, uneven filling of the orbitals or slight distortion can give a site a gradient or an asymmetry that the structure's symmetry forbids. Where it makes a site's atoms differ, the largest is given. An NQR line leaves out the hyperfine field of that order, which would split it.", "The remaining notes are on the crystal's structure and ground state.", "A partly filled 5f shell has several states in r²SCAN, and a calculation can end in one that is up to 0.1 eV per atom above the lowest, with another gap and another ranking of the magnetic orders.", "The ground state's moments on uranium are the spins alone, without the orbital moments that spin–orbit coupling brings. The real moments on uranium, and their order, may be quite different, or they may vanish.", "r²SCAN puts the filled 5f levels of uranium too high and the empty ones too low, so the real gap may be much wider than r²SCAN's.", "r²SCAN can choose the wrong magnetic order, or give one to a crystal that really has none."], "caution": "Some of these results are doubtful; see the notes after them.", "structure": {"cell": {"a": 9.806, "b": 14.679, "c": 16.954}, "sites": [["Rb", "8f", 0.25, 0.25, 0.25], ["Rb", "8h", 0, 0.2022, 0], ["Pd", "8g", 0.3235, 0, 0], ["Pd", "16n", 0.1613, 0, 0.1582], ["U", "8i", 0, 0, 0.3326], ["S", "16m", 0, 0.109, 0.2006], ["S", "32p", 0.1922, 0.1099, 0.3992]], "relaxed_in": "r²SCAN", "starting_structure": "a measured one from the Crystallography Open Database"}, "values": {"sites": {"Rb1": {"Vzz_1e21_V_per_m2": 0.83, "asymmetry": 0.2, "Vzz_axis": "along a", "isotope": "87Rb", "quadrupole_coupling_size_MHz": 2.69, "highest_NQR_line_MHz": 1.35}, "Rb2": {"Vzz_1e21_V_per_m2": 1.57, "asymmetry": 0.13, "Vzz_axis": "along b", "isotope": "87Rb", "quadrupole_coupling_size_MHz": 5.06, "highest_NQR_line_MHz": 2.54}, "Pd1": {"Vzz_1e21_V_per_m2": null}, "Pd2": {"Vzz_1e21_V_per_m2": null}, "U": {"Vzz_1e21_V_per_m2": null}, "S1": {"Vzz_1e21_V_per_m2": -10.4, "asymmetry": 0.08, "isotope": "33S", "quadrupole_coupling_size_MHz": 17.4, "highest_NQR_line_MHz": 8.73}, "S2": {"Vzz_1e21_V_per_m2": -10.9, "asymmetry": 0.09, "isotope": "33S", "quadrupole_coupling_size_MHz": 18.2, "highest_NQR_line_MHz": 9.13}}}, "ground_state": {"method": "r²SCAN", "program": "dft", "energy_above_hull_meV_per_atom": 0, "magnetic_order": "ferromagnetic", "kind_of_order_is_decided_in_this_method": false}, "notes_on_the_results": {"notes": ["In 10²¹ V/m², Vzz comes out as +3.8 (asymmetry 0.93) at Pd1 and +3.79 (asymmetry 0.89) at Pd2. That isn't given as a value, since it's what is left of large parts that cancel, on which our codes have disagreed.", "In 10²¹ V/m², Vzz comes out as −7.27 (asymmetry 0.53) at U. That isn't given as a value, since the f shell may be partly filled, and this calculation can't be relied on for which of its orbitals are filled.", "Where the asymmetry is near 1, Vzz's sign and axis say little.", "The remaining notes are on the crystal's structure and ground state.", "The magnetic order is undecided, since the lowest states are too close to rank with confidence."]}, "run_times": {"this_property": ["r²SCAN single point with electric field gradients (24 atoms, 96 k-points, spin-polarised): 85 s on 16 vCPUs (AMD EPYC)."]}}